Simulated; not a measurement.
{"title": "HCl breaking the Si–Si dimer bond of (*Si)₂(*SiH)SiF, on Si(100)-(2×1), with one H on each dimer atom", "sort": "cleavage of a dimer bond", "process": "chemical etching, by neutral molecules or atoms in a vacuum, with no ions, light or solvent", "equation": "(*Si)₂(*SiH)SiF + HCl(g) → (*Si)₂SiClF + *SiH₂", "notation": "A star marks an atom that is bound to the rest of the solid, a dot a dangling bond, and (g) one molecule or atom in the gas.", "surface": "Si(100)-(2×1), with one H on each dimer atom. On the reacting Si atom, F took the place of H.", "molecules": ["HCl, hydrogen chloride"], "series": [{"series": "A molecule breaks one of a surface atom's bonds (the proton's relay: none; the surface: Si(100)-(2×1), with one H on each dimer atom; the site: 1; the bond: to *SiH (a dimer bond); the atom's end groups: F; the atom's bonds to the solid: 3)", "what_changes": "the etchant", "here": "HCl"}, {"series": "A molecule breaks one of a surface atom's bonds (the etchant: HCl; the proton's relay: none; the surface: Si(100)-(2×1), with one H on each dimer atom; the site: 1; the atom's end groups: F; the atom's bonds to the solid: 3; the kind of bond: one to the solid)", "what_changes": "the bond", "here": "to *SiH (a dimer bond)"}, {"series": "A molecule breaks one of a surface atom's bonds (the etchant: HCl; the proton's relay: none; the surface: Si(100)-(2×1), with one H on each dimer atom; the site: 1; the bond: to *SiH (a dimer bond); the atom's bonds to the solid: 3)", "what_changes": "the atom's end groups", "here": "F"}, {"series": "A molecule breaks one of a surface atom's bonds (the etchant: HCl; the proton's relay: none; the atom's end groups: F; the atom's bonds to the solid: 3; the kind of bond: one to the solid)", "what_changes": "the surface and its site, and where an atom has unlike bonds the one that breaks", "here": "Si(100)-(2×1), with one H on each dimer atom; site 1; (*Si)₂(*SiH)SiF; bond to *SiH (a dimer bond)"}, {"series": "A molecule breaks one of a surface atom's bonds (the etchant: HCl; the proton's relay: none; the surface: Si(100)-(2×1), with one H on each dimer atom; the site: 1; the atom's end groups at first: F; the kind of bond: one to the solid; the earlier steps' gas: HF)", "what_changes": "the number of earlier steps on that atom, and where an atom has unlike bonds the one that breaks", "here": "0, (*Si)₂(*SiH)SiF, bond to *SiH (a dimer bond)"}], "method": {"slab": "The slab was cut from the bulk crystal, with 7 atomic layers and an H-capped back. The lowest 2 layers and their H are held. For this record DFT relaxed all but the 32 held atoms of the slab's 80 (Si₅₆H₂₃F), in a periodic cell of 10.87 by 10.87 Å at 90° (1.18 nm²) that is 27.5 Å high.", "dft": "Plane-wave PAW DFT, with a cutoff of 570 eV (around which the plane waves fade out), a 2×2 mesh of k-points shifted from Γ by 0.5 and 0.5 of a step, Gaussian smearing of 0.01 eV and a dipole correction. Each gas is one molecule in a box, at the same cutoff. Structures were converged on r²SCAN+rVV10's own forces, to 0.03 eV/Å unless a doubt says otherwise, by our optimiser, in which a learned potential only chooses the next point. Each energy is then a single point with a search for lower electronic states, magnetic ones included. The values in HSE06-D3(BJ), rev-vdW-DF2, RPBE and ωB97M-V are such single points on r²SCAN+rVV10's structures, and not those methods' own minima or saddles. RPBE has no dispersion term, so can put a state that dispersion binds, as it does a large adsorbed molecule, far too high.", "search": "Paths were searched with the potential PET-MAD (PET-MAD-S 1.6, learned from r²SCAN without spin), with D3(BJ) added. From 1 choice of reacting atoms it relaxed 100 poses with the bonds half made, tried to climb from 7 of them to saddles, and drove the bonds from 10 other starts, and found 10 paths, repeats included. 2 of the lowest paths were then tried in DFT. The record gives one that runs downhill from the gas if there is one, and otherwise the lowest, preferring those without side reactions. Each saddle has a negative curvature in DFT, and was followed down on both sides. A lower path, or another reaction altogether, may exist. Any barrier between the gas and the path's start wasn't searched for in DFT. Beside those counts, a second search from 26 new starts, with another learned potential, offered DFT one further path. The lowest product was also sought by a second search, from new starts.", "clusters": "A value “on a cluster” is the slab's in ωB97M-V, plus the named method's less ωB97M-V's on H14ClFSi9, which is cut from each structure around the reacting atoms, with H on its 12 cut bonds. A gas is its own cluster. Those runs are the DFT code's, all-electron and scalar-relativistic, with the functionals in x2c-TZVPPall with added diffuse functions, and with no counterpoise correction. CCSD(T) is on restricted Hartree–Fock orbitals, with a frozen core and frozen natural orbitals, in x2c-TZVPPall, and MP2 adds the step to x2c-QZVPPall with diffuse functions, without extrapolating. Whatever the cluster leaves out, such as most of a molecule's binding by dispersion, stays the hybrid's. As a test of the cut, the change from r²SCAN+rVV10 to ωB97M-V in the barrier differs by 0.02 eV between cluster and slab, or 1% of that value.", "zero_point_terms": "They are harmonic, from the vibrations of 10 atoms at and around the reacting bonds, with all the others held.", "warnings": "The optimiser's points go through the program's interface for dynamics, which can warn of a trajectory's energy whenever the search jumps to an unrelated structure. A real change of electronic state at a given structure shows against its single point, and is then listed as a doubt."}, "known_errors": ["Where 17 saddles from the same search were set against experiments, mostly for small molecules on silicon and metals, r²SCAN+rVV10's energy from the gas was off by 0.38 eV on average (70% of their mean size), and too low in 16. Against seven measured activation energies of eliminations from silanes, halodisilanes and germanes in the gas, r²SCAN+rVV10 with zero-point terms was off by 0.18 eV on average (8%), and missed our mark on the changes between like reactions (0.28 eV off, or about 100% of their mean size). On those molecules ωB97M-V (7%) and CCSD(T) (5%) met our marks. The highest step of one atom's removal didn't predict the measured activation energies of eight whole etches of Si and SiO₂, and missed our mark. Three of those, all by halogens or their atoms, had a stage for which no path to a stable product was found, and the other five were off by 0.8 eV on average (about 80%).", "In a random 44 steps with a whole barrier, a harder search from another seed moved that by a mean 0.04 eV (3%), and lowered no highest saddle by over 0.05 eV, but in two it found only a barrier 0.3 or 0.5 eV (5 or 48%) higher. Of eight with a partial or stray path, it lowered one by 1.05 eV (75% of those barriers' mean). Of 11 with no barrier, it gave a saddle in one. ", "Energies are electronic ones, extrapolated to no smearing, with no zero-point, thermal or entropy terms and no spin–orbit coupling. They hold for this slab and coverage, and the slab's size wasn't varied for this case."], "doubts": ["This is the flat monohydride, whereas a wafer that was last cleaned in HF is rougher and richer in H."], "reacting_bonds": {"mechanism_searched": "The reacting Si atom gains Cl, and the Si atom from which it parts gains H.", "site_and_mechanism": "directly", "bonds_to_form": ["Si49–Cl81", "Si52–H82"], "bonds_to_break": ["Cl81–H82", "Si49–Si52"]}, "outcome": "One saddle was found on the path.", "values": [{"quantity": "barrier", "definition": "The energy of the saddle less that of the path's start.", "eV": {"r²SCAN+rVV10": 1.33, "CCSD(T) on a cluster": 1.63, "HSE06-D3(BJ)": 1.47, "rev-vdW-DF2": 1.24, "RPBE": 1.52, "ωB97M-V": 1.57}, "agreement": "The slab's 4 methods with dispersion span 0.33 eV, or 25% of r²SCAN+rVV10's value.", "zero_point_term_to_add_eV": {"r²SCAN+rVV10": -0.07}}, {"quantity": "saddle's energy from the gas", "definition": "The energy of the saddle less that of the reactants apart. It's negative where the saddle lies below the gas's level.", "eV": {"r²SCAN+rVV10": 1.1, "CCSD(T) on a cluster": 1.4, "HSE06-D3(BJ)": 1.22, "rev-vdW-DF2": 1.03, "RPBE": 1.55, "ωB97M-V": 1.33}, "agreement": "The slab's 4 methods with dispersion agree on the sign, and span 0.30 eV, or 27% of r²SCAN+rVV10's value. RPBE, without dispersion, has the same sign as r²SCAN+rVV10.", "zero_point_term_to_add_eV": {"r²SCAN+rVV10": -0.02}}, {"quantity": "reverse barrier", "definition": "The energy of the saddle less that of the path's end.", "eV": {"r²SCAN+rVV10": 2.22, "CCSD(T) on a cluster": 2.53, "HSE06-D3(BJ)": 2.28, "rev-vdW-DF2": 2.05, "RPBE": 2.0, "ωB97M-V": 2.55}, "agreement": "The slab's 4 methods with dispersion span 0.50 eV, or 23% of r²SCAN+rVV10's value.", "zero_point_term_to_add_eV": {"r²SCAN+rVV10": -0.09}}, {"quantity": "largest rise", "definition": "Each method's own largest rise from one state to a later one, between the reactants and the products, among the states that it calculated. In r²SCAN+rVV10 it's from the path's start to the saddle.", "eV": {"r²SCAN+rVV10": 1.33, "CCSD(T) on a cluster": 1.63, "HSE06-D3(BJ)": 1.47, "rev-vdW-DF2": 1.24, "RPBE": 1.55, "ωB97M-V": 1.57}, "agreement": "The slab's 4 methods with dispersion span 0.33 eV, or 25% of r²SCAN+rVV10's value.", "zero_point_term_to_add_eV": {"r²SCAN+rVV10": -0.07}}, {"quantity": "adsorption energy", "definition": "The energy of the path's start less that of the reactants apart. It's negative where the gas binds, before it reacts. Only places near the reacting sites were searched.", "eV": {"rev-vdW-DF2": -0.22, "RPBE": 0.03}, "zero_point_term_to_add_eV": {"r²SCAN+rVV10": 0.04}}, {"quantity": "reaction energy", "definition": "The energy of the path's end less that of the reactants apart. It's negative where the step releases energy. The product is the minimum in which this path ends, and may not be the lowest.", "eV": {"r²SCAN+rVV10": -1.12, "CCSD(T) on a cluster": -1.14, "HSE06-D3(BJ)": -1.06, "rev-vdW-DF2": -1.02, "RPBE": -0.44, "ωB97M-V": -1.22}, "agreement": "The slab's 4 methods with dispersion agree on the sign, and span 0.20 eV, or 18% of r²SCAN+rVV10's value. RPBE, without dispersion, has the same sign as r²SCAN+rVV10.", "zero_point_term_to_add_eV": {"r²SCAN+rVV10": 0.07}}], "rate_constants": {"about": "log₁₀ of rates in s⁻¹ over one saddle at one site, by harmonic transition-state theory. Each takes its method's energies, and r²SCAN+rVV10's quantum vibrations of the atoms that the zero-point terms cover, with those under 50 cm⁻¹ raised to that. The spread is that of the methods with dispersion. It isn't the whole error, since tunnelling, other paths, anharmonic motion and the other atoms' entropy are left out. None is given where a barrier is too low for the theory, or from a molecule that the method binds by under 3kT. They haven't been checked against measurements, and aren't rates of growth or etching.", "tables": [{"of": "From the gas over the saddle. It's for a free site and an ideal gas at 1 Torr, and holds while adsorbed molecules mostly desorb again. None is given where they would mostly fill the site.", "rates": [{"celsius": 25, "log10_per_second": {"r²SCAN+rVV10": -15.2, "CCSD(T) on a cluster": -20.3, "HSE06-D3(BJ)": -17.3, "rev-vdW-DF2": -14.1, "RPBE": -23.0, "ωB97M-V": -19.2}, "spread_in_decades": 6.2}, {"celsius": 250, "log10_per_second": {"r²SCAN+rVV10": -7.4, "CCSD(T) on a cluster": -10.3, "HSE06-D3(BJ)": -8.5, "rev-vdW-DF2": -6.7, "RPBE": -11.8, "ωB97M-V": -9.6}, "spread_in_decades": 3.6}, {"celsius": 600, "log10_per_second": {"r²SCAN+rVV10": -3.1, "CCSD(T) on a cluster": -4.8, "HSE06-D3(BJ)": -3.8, "rev-vdW-DF2": -2.7, "RPBE": -5.7, "ωB97M-V": -4.4}, "spread_in_decades": 2.1}]}, {"of": "From the path's start over the saddle. The molecule can desorb instead, so this doesn't rank gases by how readily they react.", "rates": [{"celsius": 25, "log10_per_second": {"r²SCAN+rVV10": -9.3, "CCSD(T) on a cluster": -14.4, "HSE06-D3(BJ)": -11.7, "rev-vdW-DF2": -7.9, "RPBE": null, "ωB97M-V": -13.4}, "spread_in_decades": 6.5}, {"celsius": 250, "log10_per_second": {"r²SCAN+rVV10": -0.1, "CCSD(T) on a cluster": -3.0, "HSE06-D3(BJ)": -1.5, "rev-vdW-DF2": 0.7, "RPBE": null, "ωB97M-V": -2.5}, "spread_in_decades": 3.7}]}, {"of": "Backwards from the path's end over the saddle.", "rates": [{"celsius": 25, "log10_per_second": {"r²SCAN+rVV10": -23.3, "CCSD(T) on a cluster": -28.6, "HSE06-D3(BJ)": -24.3, "rev-vdW-DF2": -20.4, "RPBE": -19.6, "ωB97M-V": -28.9}, "spread_in_decades": 8.5}, {"celsius": 250, "log10_per_second": {"r²SCAN+rVV10": -7.7, "CCSD(T) on a cluster": -10.7, "HSE06-D3(BJ)": -8.3, "rev-vdW-DF2": -6.0, "RPBE": -5.5, "ωB97M-V": -10.8}, "spread_in_decades": 4.8}, {"celsius": 600, "log10_per_second": {"r²SCAN+rVV10": 0.7, "CCSD(T) on a cluster": -1.1, "HSE06-D3(BJ)": 0.3, "rev-vdW-DF2": 1.7, "RPBE": 2.0, "ωB97M-V": -1.2}, "spread_in_decades": 2.9}]}]}, "notes": ["A separate search over sites and conformers found no product of this equation alone that lies more than 0.05 eV below this path's."], "states": {"about": "All of these are r²SCAN+rVV10's, unless a key names another method. An atom's number is its place in the cell, and a bonded neighbour is any atom within about 1.3 times the sum of the covalent radii, which at a saddle can be a mere contact. Energies count from the surface before the step, with any arriving gas far away. An imaginary wavenumber is from DFT's curvature along a direction that the optimiser's model gave, so its size is a lower limit. Stiff vibrations are the harmonic ones above 1300 cm⁻¹, of the atoms around the reacting bonds alone. Bader's charges are left out where their basins were doubtful, and on a slab with covalent bonds between like atoms, where their signs can mislead. Löwdin's are on another scale, and are too positive by the electrons that their orbitals miss, as their mean shows. A slab's gap and edges are those of the whole thin slab at its k-points, surface states and underside included, so they aren't the material's own. Those points omit Γ, so they can overstate even the slab's gap, and serve only to compare states. Where a molecule has no bound empty level, its LUMO is a state of its box. The dipole is the whole cell's, and is positive where its positive end is on top.", "in_order": [{"state": "the surface before the step", "is": "a minimum", "lengths_Å": {"Si49–Si52": 2.41}, "stiff_vibrations_per_cm": [2159], "bonded_neighbours_Å": {"Si49": "F80 1.61, Si48 2.35, Si41 2.35, Si52 2.41", "Si52": "H75 1.49, Si43 2.35, Si44 2.35, Si49 2.41"}, "loewdin_charges_e": {"Si49": 0.7, "Si52": 0.12, "mean of all atoms": 0.04}, "gap_eV": {"r²SCAN+rVV10": 1.65, "HSE06-D3(BJ)": 2.08}, "band_edges_from_the_vacuum_eV": {"r²SCAN+rVV10": {"highest_filled": -5.43, "lowest_empty": -3.78}, "HSE06-D3(BJ)": {"highest_filled": -5.68, "lowest_empty": -3.6}}, "dipole_e_Å": -0.09}, {"state": "the arriving gas", "is": "a molecule of HCl", "lengths_Å": {"Cl81–H82": 1.28}, "stiff_vibrations_per_cm": [2973], "bonded_neighbours_Å": {"Cl81": "H82 1.28", "H82": "Cl81 1.28"}, "loewdin_charges_e": {"Cl81": -0.19, "H82": 0.28, "mean of all atoms": 0.05}, "homo_lumo_gap_eV": {"r²SCAN+rVV10": 7.77, "HSE06-D3(BJ)": 8.29}}, {"state": "the path's start", "is": "a minimum", "lengths_Å": {"Si49–Cl81": 4.02, "Si52–H82": 3.68, "Cl81–H82": 1.29, "Si49–Si52": 2.41}, "stiff_vibrations_per_cm": [2175, 2842], "bonded_neighbours_Å": {"Si49": "F80 1.63, Si41 2.35, Si48 2.35, Si52 2.41", "Si52": "H75 1.49, Si44 2.35, Si43 2.35, Si49 2.41", "Cl81": "H82 1.29", "H82": "Cl81 1.29"}, "loewdin_charges_e": {"Si49": 0.66, "Si52": 0.12, "Cl81": -0.21, "H82": 0.27, "mean of all atoms": 0.04}, "gap_eV": {"r²SCAN+rVV10": 1.64, "HSE06-D3(BJ)": 2.08}, "dipole_e_Å": -0.2}, {"state": "the saddle", "is": "a saddle", "energy_eV": 1.1, "lengths_Å": {"Si49–Cl81": 3.04, "Si52–H82": 1.72, "Cl81–H82": 1.85, "Si49–Si52": 2.92}, "angles_deg": {"H82–Cl81–Si49": 31, "Si52–Si49–Cl81": 65, "Cl81–H82–Si52": 126, "Si49–Si52–H82": 33}, "imaginary_wavenumber_per_cm": 634, "stiff_vibrations_per_cm": [1473, 2203], "bonded_neighbours_Å": {"Si49": "F80 1.60, H82 1.74, Si41 2.35, Si48 2.35, Si52 2.92", "Si52": "H75 1.48, H82 1.72, Si44 2.34, Si43 2.35, Si49 2.92", "Cl81": "none", "H82": "Si52 1.72, Si49 1.74"}, "loewdin_charges_e": {"Si49": 0.86, "Si52": 0.32, "Cl81": -0.47, "H82": 0.03, "mean of all atoms": 0.04}, "gap_eV": {"r²SCAN+rVV10": 1.7, "HSE06-D3(BJ)": 2.14}, "dipole_e_Å": -0.49}, {"state": "the path's end", "is": "a minimum", "energy_eV": -1.12, "lengths_Å": {"Si49–Cl81": 2.06, "Si52–H82": 1.48, "Cl81–H82": 2.69, "Si49–Si52": 4.33}, "stiff_vibrations_per_cm": [2165, 2252], "bonded_neighbours_Å": {"Si49": "F80 1.61, Cl81 2.06, Si48 2.34, Si41 2.35", "Si52": "H82 1.48, H75 1.49, Si44 2.35, Si43 2.35", "Cl81": "Si49 2.06", "H82": "Si52 1.48"}, "loewdin_charges_e": {"Si49": 0.94, "Si52": 0.28, "H82": -0.04, "mean of all atoms": 0.04}, "gap_eV": {"r²SCAN+rVV10": 1.72, "HSE06-D3(BJ)": 2.15}, "dipole_e_Å": -0.08}]}, "structures": {"about": "Positions in Å of the reacting groups and the atoms that hold them, with the vacuum along +z. The minima and saddles are r²SCAN+rVV10's. The slab is periodic in its plane, so two bonded atoms may be printed a cell apart.", "the path's start": "Si41 4.16 6.73 13.72; Si43 4.00 1.43 13.74; Si44 6.73 4.15 13.72; Si48 1.42 4.00 13.73; Si49 3.24 4.92 14.90; Si52 4.95 3.21 14.95; H75 5.32 2.87 16.35; F80 2.84 5.35 16.42; Cl81 2.70 2.78 18.26; H82 2.69 3.96 17.75", "the saddle": "Si41 4.20 6.74 13.68; Si43 3.98 1.40 13.77; Si44 6.75 4.19 13.68; Si48 1.38 3.97 13.77; Si49 3.05 5.13 14.94; Si52 5.13 3.08 14.95; H75 5.67 2.71 16.28; F80 2.60 5.91 16.26; Cl81 2.74 2.97 17.06; H82 3.77 3.77 15.75", "the path's end": "Si41 4.15 6.78 13.72; Si43 4.03 1.39 13.74; Si44 6.77 4.12 13.74; Si48 1.38 4.00 13.72; Si49 2.59 5.56 14.99; Si52 5.65 2.50 15.03; H75 6.69 1.46 15.28; F80 1.50 6.65 15.47; Cl81 3.31 4.84 16.77; H82 5.19 2.96 16.35"}, "run_times": ["r²SCAN+rVV10 relaxation, with the learned potential PET-MAD choosing the steps, 6 runs (80 to 82 atoms): 25 to 106 s each on 16 vCPUs (AMD EPYC).", "r²SCAN+rVV10 single point, with a search for lower electronic states, 9 runs (80 to 82 atoms): 44 to 99 s each on 16 vCPUs (AMD EPYC).", "search for the step's paths with the learned potential PET-MAD and D3(BJ) (82 atoms): 2,110 s on 16 vCPUs (AMD EPYC).", "starts for a second search with the learned potential PET-MAD and D3(BJ) (82 atoms): 251 s on 8 vCPUs (AMD EPYC).", "searches for saddles and their ends with a learned potential, and not DFT (82 atoms): 60 s on one shared H100.", "single points on a second search's paths with the learned potential PET-MAD and D3(BJ) (82 atoms): 45 s on 4 vCPUs (AMD EPYC).", "r²SCAN+rVV10 relaxation of a molecule in the DFT code, with the learned potential PET-MAD choosing the steps (2 atoms): 14 s on 8 vCPUs (AMD EPYC).", "r²SCAN+rVV10 single point of a molecule in the DFT code, with a search for lower electronic states (2 atoms): 14 s on 8 vCPUs (AMD EPYC).", "r²SCAN+rVV10 search for saddles and their ends in the DFT code, with the learned potential PET-MAD choosing the steps (82 atoms): 528 s on 16 vCPUs (AMD EPYC).", "search for the lowest product with the learned potential PET-MAD and D3(BJ) (82 atoms): 234 s on 16 vCPUs (AMD EPYC).", "first guesses at the step's saddles with the learned potential PET-MAD and D3(BJ) (82 atoms): 238 s on 16 vCPUs (AMD EPYC).", "relaxations with a learned potential, and not DFT (82 atoms): 38 s on one shared H100.", "checks of the proposed structures with the learned potential PET-MAD and D3(BJ) (82 atoms): 17 s on 8 vCPUs (AMD EPYC).", "rev-vdW-DF2 single point of a molecule in the DFT code, with a search for lower electronic states (2 atoms): 11 s on 8 vCPUs (AMD EPYC).", "RPBE single point of a molecule in the DFT code, with a search for lower electronic states (2 atoms): 6 s on 8 vCPUs (AMD EPYC).", "HSE06-D3(BJ) single point of a molecule in the DFT code, with a search for lower electronic states (2 atoms): 11 s on 8 vCPUs (AMD EPYC).", "ωB97M-V single point of a molecule in the DFT code, with a search for lower electronic states (2 atoms): 27 s on 8 vCPUs (AMD EPYC).", "rev-vdW-DF2 single point, with a search for lower electronic states (80 atoms): 60 s on 16 vCPUs (AMD EPYC).", "RPBE single point, with a search for lower electronic states (80 atoms): 42 s on 16 vCPUs (AMD EPYC).", "HSE06-D3(BJ) single point, with a search for lower electronic states (80 atoms): 14 s on one H200.", "ωB97M-V single point, with a search for lower electronic states (80 atoms): 35 s on one H200.", "rev-vdW-DF2 single points on 3 structures in the DFT code, with a search for lower electronic states (82 atoms): 181 s on 16 vCPUs (AMD EPYC).", "RPBE single points on 3 structures in the DFT code, with a search for lower electronic states (82 atoms): 136 s on 16 vCPUs (AMD EPYC).", "HSE06-D3(BJ) single points on 3 structures in the DFT code, with a search for lower electronic states (82 atoms): 42 s on one H200.", "ωB97M-V single points on 3 structures in the DFT code, with a search for lower electronic states (82 atoms): 107 s on one H200.", "r²SCAN+rVV10 force constants by finite differences in the DFT code, 4 runs (80 to 82 atoms): 421 to 631 s each on 16 vCPUs (AMD EPYC).", "r²SCAN+rVV10 force constants by finite differences in the DFT code (2 atoms): 23 s on 8 vCPUs (AMD EPYC).", "single points of a molecule or a capped cluster in HSE06-D3(BJ), ωB97M-V, r²SCAN+rVV10, in a triple-zeta basis, in the DFT code, 5 runs (2 to 25 atoms): 3 to 57 s each on 8 vCPUs (AMD EPYC).", "CCSD(T) of a molecule or a capped cluster in a triple-zeta basis, with MP2 in a quadruple-zeta one, in the DFT code, 4 runs (23 to 25 atoms): 114 to 217 s each on 32 vCPUs (AMD EPYC).", "CCSD(T) of a molecule or a capped cluster in a triple-zeta basis, with MP2 in a quadruple-zeta one, in the DFT code (2 atoms): 3 s on 8 vCPUs (AMD EPYC)."]}